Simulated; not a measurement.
{"material": "amorphous Si₅₂B₃₀Ca₁₀La₈ oxide", "nominal_atomic_percent": {"B": 11.07, "Ca": 3.69, "La": 2.95, "O": 63.1, "Si": 19.19}, "how_its_cells_were_made": "The learned potential PET-MAD-S 1.6 cooled 6 melts of about 99 atoms (starting temperature 4000 to 4400 K) at 110 to 120 K/ps, with its pressure corrected to DFT's, to 45% of their starting temperature, and then to 300 K in a few ps. VASP, in r²SCAN+rVV10 without spin, then relaxed each glass's atoms and volume at 0 K. Springs kept the hot anions from pairing. So fast a quench leaves more disorder than a real glass has, and the composition may really crystallise or unmix.", "cell": "Number 5 of 6. One cell's values scatter about the glass's.", "atoms_in_the_cell": {"B": 11, "Ca": 3, "La": 3, "O": 62, "Si": 19}, "structure": {"method": "A learned potential's quench, last relaxed in r²SCAN+rVV10 by our DFT code.", "cubic_cell_side_angstrom": 11.093, "positions_angstrom": {"B": [[2.9, 5.74, 4.42], [9.69, 10.28, 7.58], [7.11, 3.55, 2.52], [0.49, 2.84, 6.76], [4.46, 4.54, 8.52], [7.05, 6.02, 2.98], [11.07, 2.74, 11.01], [7.68, 2.03, 9.1], [6.51, 0.02, 9.98], [3.49, 2.36, 8.06], [5.76, 10.49, 2.97]], "Ca": [[9.55, 9.5, 4.86], [5.21, 2.63, 10.85], [4.61, 2.02, 3.09]], "La": [[3.47, 10.13, 0.26], [7.14, 3.61, 6.57], [10.48, 10.22, 0.5]], "O": [[4.74, 10.51, 6.93], [9.76, 5.41, 8.65], [7.47, 7.35, 9.42], [7.8, 2.51, 3.11], [3.84, 7.99, 2.69], [10.76, 6.61, 6.57], [5.38, 0.37, 10.58], [0.58, 0.02, 4.63], [2.76, 6.77, 9.61], [3.44, 1.14, 8.58], [9.66, 8.86, 7.45], [9.65, 8.47, 10.49], [10.36, 1.96, 3.46], [4.71, 10.74, 2.21], [6.04, 3.31, 1.76], [8.93, 2.27, 8.5], [10.1, 10.84, 8.81], [4.94, 5.37, 9.47], [1.53, 0.18, 1.13], [0.44, 6.21, 10.44], [0.86, 8.05, 8.51], [0.31, 1.84, 7.69], [2.82, 7.03, 4.89], [3.22, 5.46, 3.12], [2.17, 10.79, 6.79], [8.47, 0.28, 4.12], [5.87, 8.21, 7.55], [1.91, 1.84, 3.2], [7.79, 7.12, 3.29], [1.47, 8.65, 11.07], [7.05, 1.48, 6.14], [7.49, 8.01, 0.86], [9.11, 0.73, 1.51], [5.7, 6.16, 2.79], [8.95, 5.97, 11.07], [2.76, 4.73, 5.32], [6.74, 9.88, 9.41], [7.59, 0.9, 9.85], [2.64, 9.62, 4.43], [10.36, 3.83, 10.66], [3.26, 9.74, 9.06], [6.66, 2.89, 8.88], [3.43, 2.02, 1.08], [9.06, 4.62, 6.21], [3.79, 3.41, 8.95], [5.12, 3.46, 4.94], [4.06, 6.2, 0.72], [7.61, 4.79, 2.92], [7.06, 9.88, 5.8], [3.32, 2.6, 6.74], [0.82, 2.54, 5.48], [0.85, 2.76, 0.94], [6.69, 9.5, 2.84], [9.34, 9.1, 2.55], [9.47, 11.03, 6.54], [10.88, 1.58, 10.27], [0.41, 4.14, 7.15], [5.9, 0.31, 4.06], [0.59, 8.88, 5.92], [4.72, 4.73, 7.18], [4.93, 8.54, 5.12], [5.05, 7.96, 10.14]], "Si": [[1.93, 1.69, 1.53], [5.64, 9.29, 6.37], [3.58, 8.33, 4.27], [10.28, 1.38, 8.74], [10.19, 5.36, 10.21], [1.54, 10.13, 5.49], [10.24, 5.17, 7.12], [7.87, 8.49, 2.36], [8.93, 1.36, 2.94], [1.33, 7.5, 9.97], [4.19, 6.59, 10.25], [3.4, 10.74, 7.86], [3.96, 3.87, 5.94], [8.44, 7.48, 10.73], [6.28, 8.38, 9.12], [7.17, 0.3, 5.12], [4.23, 6.44, 2.28], [11.04, 8.05, 7.21], [0.63, 1.61, 4.2]]}}, "density": {"method": "The volume that VASP's r²SCAN+rVV10 gave after the learned potential's quench.", "known_error": "It was 4% from the measured density (root mean square) in 45 oxide glasses and dense films.", "g_per_cm3": 2.65}, "thermal_conductivity": {"method": "Calculated by the harmonic theory of Allen and Feldman, in r²SCAN+rVV10 without spin, by our plane-wave PAW DFT code. That relaxed the cell's atoms again at its volume, to 0.003 eV/Å, and found its force constants by perturbation theory, at 500 eV and Γ. They were interpolated to 4×4×4 wavevectors, with the long-ranged forces of the Born charges. A mode's diffusivity sums its couplings to the others by the heat flux, and we gave that sum's delta function a Gaussian's standard deviation of 1.5 meV, which is four spacings of the lower half of the modes. The modes have Bose–Einstein statistics, and the structure is frozen at every temperature. Anharmonicity, the long free paths of sound waves, any electrons' heat and a film's interfaces are left out.", "known_error": "It usually reads low, and it failed its check on films. For about 55 bulk oxide glasses at room temperature, it gave a median 0.8 of the measured value, and 0.65 to 1.1 for eight in ten. About a quarter of those were measured as diffusivities, which we multiplied by our own heat capacities. For 19 oxide and nitride films the median was 0.8 too, but that range was 0.5 to 1.6, and it predicted the changes between one laboratory's films no better than assuming none. In–Zn and In–Ga–Zn oxides read 0.45 to 0.75, and no oxide of Hf or Zr could be checked. Other temperatures are nearly unchecked, and the cold values can be much lower still, as Si₃N₄'s was at 100 K.", "cautions": ["Some of these results are doubtful; see the notes after them."], "at_300_k_w_per_m_k": 0.704, "along_x_y_and_z_at_300_k_w_per_m_k": [0.605, 0.785, 0.721], "by_temperature_w_per_m_k": {"100 K": 0.379, "150 K": 0.505, "200 K": 0.593, "250 K": 0.656, "300 K": 0.704, "400 K": 0.77, "500 K": 0.813, "600 K": 0.842}, "notes_on_the_results": {"cautions": ["In this cell, some interpolated modes away from Γ are imaginary, and are left out."]}}, "dielectric_response": {"method": "Perturbation theory in r²SCAN+rVV10 by our DFT code, on a shifted 2×2×2 mesh, with the ions' part from the harmonic modes at Γ. One soft mode can dominate that part in a cell.", "known_error": "These weren't themselves checked against measurements. In 356 oxide cells both constants were a median 2% above those of a method in VASP, whose static constant erred by about 25% against measured oxides. That one was 1.6 to 1.8 times too high for five of nine films with much La or Zr, and only 0.4 to 0.6 of the four highest measured constants, those of Nb₂O₅, SrTa₂O₆, LaLuO₃ and a bismuth borate.", "electronic_dielectric_constant": 2.4, "static_dielectric_constant": 5.89, "mean_born_charges_e": {"B": 2.19, "Ca": 2.34, "La": 3.79, "O": -1.68, "Si": 3.25}}, "run_times": ["r²SCAN+rVV10 relaxation, perturbation theory with a field and Allen–Feldman sums in our DFT code (98 atoms): 488 s on 16 vCPUs (AMD EPYC)."]}